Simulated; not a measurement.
{"formula": "NiPt12O16", "space_group": "P-1", "property": "plasma frequency and Fermi velocity", "method": {"name": "r²SCAN+U (U = 2.4 eV on Ni)", "program": "The DFT code and BoltzTraP2 26.3.1", "known_error": "In our tests on 28 metals, its plasma frequencies missed the measured ones by 13% in the median and were mostly too high, most of all in the magnets Fe and FeSn, at 1.7 and 2.6 times the measured."}, "notes": ["BoltzTraP2 interpolated the bands from 786 irreducible k-points. The sums over the Fermi surface are at 300 K, without spin–orbit coupling. The plasma frequency is Drude's, unscreened. All electrons are taken to have one mean free path λ, which isn't calculated. Correlations that make electrons heavier are left out.", "These figures depend on the U, and this method can leave a real Mott insulator metallic.", "These are the figures of the magnetic order that is given, and can change much with that order.", "The remaining notes are on the crystal's structure and ground state.", "r²SCAN+U can choose the wrong magnetic order, or give one to a crystal that really has none.", "With a U, an order of the d orbitals can distort a crystal far more than it really does."], "caution": "The crystal's structure or ground state is in some doubt; see the notes after the results.", "values": {"plasma_frequency_eV": 3.1, "rms_fermi_velocity_1e5_m_per_s": 3.5, "resistivity_times_mean_free_path_1e-16_ohm_m2": 22.4, "lowest_plasma_frequency_eV": 2.46, "highest_plasma_frequency_eV": 3.48, "resistivity_times_mean_free_path_along_best_axis_1e-16_ohm_m2": 18.3, "resistivity_times_mean_free_path_along_worst_axis_1e-16_ohm_m2": 35.5, "spin_polarisation_of_current_percent": 1}, "structure": {"cell": {"a": 5.609, "b": 5.639, "c": 11.213, "alpha": 89.55, "beta": 89.46, "gamma": 89.49}, "sites": [["Ni", "1a", 0, 0, 0], ["Pt", "2i", 0.0041, 0.4998, 0.6256], ["Pt", "2i", 0.0108, 0.5145, 0.1251], ["Pt", "2i", 0.2459, 0.9981, 0.7512], ["Pt", "2i", 0.253, 0.0144, 0.2567], ["Pt", "2i", 0.4917, 0.7493, 0.9954], ["Pt", "2i", 0.495, 0.7494, 0.4968], ["O", "2i", 0.2049, 0.7656, 0.8871], ["O", "2i", 0.228, 0.2208, 0.8953], ["O", "2i", 0.2277, 0.7978, 0.1156], ["O", "2i", 0.2405, 0.7526, 0.3757], ["O", "2i", 0.2433, 0.2461, 0.3867], ["O", "2i", 0.2498, 0.753, 0.6255], ["O", "2i", 0.2695, 0.2637, 0.6355], ["O", "2i", 0.2804, 0.2857, 0.1413]], "relaxed_in": "r²SCAN+U (U = 2.4 eV on Ni)", "starting_structure": "a calculated one from the Alexandria database"}, "ground_state": {"method": "r²SCAN+U", "program": "dft", "energy_above_hull_meV_per_atom": 0, "magnetic_order": "ferromagnetic", "kind_of_order_is_decided_in_this_method": false}, "notes_on_the_results": {"notes": ["The plasma frequency is 3.48 eV at 2° from the normal to the ac plane, 3.25 at 2° from a and 2.46 at 2° from the normal to the ab plane, with a root mean square of 3.10.", "The resistivity times λ is 18.3 × 10⁻¹⁶ Ω m² normal to the ac plane, 19.5 at 2° from a and 35.5 at 2° from the normal to the ab plane, with a harmonic mean of 22.4.", "The mean plasma frequency is 2.19 eV for the majority spin and 2.18 eV for the minority spin, which add in squares. In these sums the two spins have 0.18 and 0.19 states per eV and atom, with root-mean-square velocities of 3.54 and 3.46 × 10⁵ m/s. With one relaxation time, the current's spin polarisation is 1%, in favour of the majority spin.", "The remaining notes are on the crystal's structure and ground state.", "The crystal's relaxation moved far from the starting structure.", "The crystal's relaxation began in space group Pmmm with 29 atoms in the primitive cell, and didn't keep that symmetry.", "The magnetic order is undecided, since the lowest states are too close to rank with confidence.", "The crystal comes out as a metal with its U, which suits insulators: a U favours moments, and an order of charges or orbitals that would open a gap can be missed."]}, "run_times": {"this_property": ["r²SCAN+U single point with band energies, 7 runs (29 atoms, 288 k-points, spin-polarised): from 3.7 min (bands at 320 k-points) to 6.8 min (bands at 262 k-points) on 16 vCPUs, summing to 37 min.", "BoltzTraP2, band interpolation and Boltzmann transport, 3 runs (29 atoms, 22 bands): from 12 s (110 irreducible k-points) to 16 s (786 irreducible k-points) on 4 vCPUs (AMD EPYC), summing to 41 s.", "Together these used 9.9 vCPU-hours."]}}